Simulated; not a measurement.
{"series": "Exchange of hydroxide, oxide or water for H₂O₂, to give M(VI) with 3 × peroxide, at a net charge of −2", "what_changes": "the element M", "about": "These values are gathered from the members' own records, and the series may have further members that aren't given here. A pair of members is compared in the methods that have both. The methods disagree on it if two put it in opposite orders, each by more than any stated margin, and it's otherwise too close to tell if one is within that margin. Signs are counted likewise. A percentage is null where the mean size is within the margin. Agreement between methods doesn't show that they're right.", "quantities": [{"quantity": "log₁₀ K of exchange, with 12 outer waters", "methods_and_checks": ["Single points in def2-TZVPD and SMD water, with any CCSD(T) in a local approximation (DLPNO) and near its basis limit, on B3LYP-D4's structures and vibrations of the lowest forms that a learned potential proposed, at 25 °C. Any CCSD(T) has ωB97M-V's outer waters. All methods share their arrangements, which scatter by about 6 kJ/mol a solute, so small differences between members may be chance. We found too few measured constants of this sort to check it. As a rough guide, this is the check of our binding constants. Against 553 binding constants that were measured, or follow from measured constants, ωB97M-V's values with 12 outer waters were 2.5 powers of ten off on average (50% of their mean size), with a mean error of +1.8.", "The local approximation can err more for a metal's oxo ions than for other species. On seven such reactions it was within 0.04 eV of canonical CCSD(T) for four, and off by 1.0, 2.2 and 2.3 powers of ten for the rest, the last being for HMnO₄'s pKa with no outer waters, which it puts at −2.0 against the canonical −4.3 (about 50% off)."], "members": [{"member": "Mo", "note": "[MoO₂(O₂)₂]²⁻ + H₂O₂ ⇌ [MoO(O₂)₃]²⁻ + H₂O.", "ωB97M-V": 1.7, "PBE0-D3(BJ)": -0.6, "r²SCAN-D4": 2.0, "CCSD(T)": 3.1}, {"member": "W", "note": "[WO(O₂)₂(OH)₂]²⁻ + H₂O₂ ⇌ [WO(O₂)₃]²⁻ + 2 H₂O.", "ωB97M-V": 4.1, "PBE0-D3(BJ)": 5.7, "r²SCAN-D4": 4.9}]}, {"quantity": "log₁₀ K of exchange, with no outer waters", "methods_and_checks": ["Single points in def2-TZVPD and SMD water, with any CCSD(T) in a local approximation (DLPNO) and near its basis limit, on B3LYP-D4's structures and vibrations of the lowest forms that a learned potential proposed, at 25 °C. Each species' form was chosen by ωB97M-V, allowing for outer waters, and so needn't be its lowest without them, or in another method. We found too few measured constants of this sort to check it. As a rough guide, this is the check of our binding constants. Against 553 binding constants that were measured, or follow from measured constants, ωB97M-V's values with no outer waters were 9.3 powers of ten off on average (185% of their mean size), with a mean error of +9.3.", "The local approximation can err more for a metal's oxo ions than for other species. On seven such reactions it was within 0.04 eV of canonical CCSD(T) for four, and off by 1.0, 2.2 and 2.3 powers of ten for the rest, the last being for HMnO₄'s pKa with no outer waters, which it puts at −2.0 against the canonical −4.3 (about 50% off)."], "members": [{"member": "Mo", "note": "[MoO₂(O₂)₂]²⁻ + H₂O₂ ⇌ [MoO(O₂)₃]²⁻ + H₂O.", "ωB97M-V": 1.7, "PBE0-D3(BJ)": 1.2, "r²SCAN-D4": 3.7, "LC-ωPBE-D3(BJ)": 1.0, "CCSD(T)": 3.0}, {"member": "W", "note": "[WO(O₂)₂(OH)₂]²⁻ + H₂O₂ ⇌ [WO(O₂)₃]²⁻ + 2 H₂O.", "ωB97M-V": 5.0, "PBE0-D3(BJ)": 5.9, "r²SCAN-D4": 6.2, "LC-ωPBE-D3(BJ)": 4.9}]}, {"quantity": "the product's shortest bond from the centre to that ligand, in Å", "methods_and_checks": ["B3LYP-D4 in C-PCM water, with no outer waters. Each species' form was chosen by ωB97M-V, allowing for outer waters, and so needn't be its lowest without them, or in another method."], "members": [{"member": "Mo", "note": "In [MoO(O₂)₃]²⁻.", "B3LYP-D4": 1.942}, {"member": "W", "note": "In [WO(O₂)₃]²⁻.", "B3LYP-D4": 1.954}]}]}